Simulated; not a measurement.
{"formula": "CaCr2Al20", "space_group": "Fd-3m", "property": "Raman spectrum", "method": {"name": "harmonic modes at Γ, from force constants by displacements in r²SCAN", "program": "The DFT code, with our own scripts for the modes and their symmetries", "known_error": "In our tests on 8 metals, half of 23 measured Raman lines were met within 2.1%, but three were 13 to 15% off."}, "notes": ["The lines' areas aren't calculated.", "Scattering by magnons is left out.", "The k-points can move a metal's low modes far: in our tests a denser mesh raised one by half in one metal, and made a large imaginary one real in another.", "The remaining notes are on the crystal's structure and ground state.", "r²SCAN puts the magnetic metals Cr, Fe and Co too low in energy beside many of their compounds, so one that has been made can seem unstable, most of all where that element is among its competing phases.", "r²SCAN can give a metal moments that are too large, or that the real one lacks, and can choose the wrong order."], "caution": "Some of these results are doubtful; see the notes after them.", "values": {"lines_allowed_by_symmetry": 16, "strongest_line_cm-1": null, "strongest_line_percent_of_area": null, "strongest_line_efficiency_1e-9_per_cm_per_sr": null, "total_efficiency_1e-9_per_cm_per_sr": null, "lines": [{"frequency_cm-1": 155, "symmetry": "Eg", "kinetic_energy_and_motion": "Al 100%"}, {"frequency_cm-1": 157, "symmetry": "T2g", "kinetic_energy_and_motion": "Al 76%, Ca 24%"}, {"frequency_cm-1": 179, "symmetry": "T2g", "kinetic_energy_and_motion": "Al 66%, Ca 34%"}, {"frequency_cm-1": 204, "symmetry": "T2g", "kinetic_energy_and_motion": "Al 80%, Ca 20%"}, {"frequency_cm-1": 213, "symmetry": "Eg", "kinetic_energy_and_motion": "Al 100%"}, {"frequency_cm-1": 232, "symmetry": "T2g", "kinetic_energy_and_motion": "Al 89%"}, {"frequency_cm-1": 258, "symmetry": "T2g", "kinetic_energy_and_motion": "Al 91%"}, {"frequency_cm-1": 265, "symmetry": "A1g", "kinetic_energy_and_motion": "Al 100%"}, {"frequency_cm-1": 280, "symmetry": "Eg", "kinetic_energy_and_motion": "Al 100%"}, {"frequency_cm-1": 305, "symmetry": "T2g", "kinetic_energy_and_motion": "Al 99%"}, {"frequency_cm-1": 312, "symmetry": "A1g", "kinetic_energy_and_motion": "Al 100%"}, {"frequency_cm-1": 322, "symmetry": "T2g", "kinetic_energy_and_motion": "Al 100%"}, {"frequency_cm-1": 330, "symmetry": "T2g", "kinetic_energy_and_motion": "Al 99%"}, {"frequency_cm-1": 334, "symmetry": "Eg", "kinetic_energy_and_motion": "Al 100%"}, {"frequency_cm-1": 386, "symmetry": "A1g", "kinetic_energy_and_motion": "Al 100%"}, {"frequency_cm-1": 402, "symmetry": "T2g", "kinetic_energy_and_motion": "Al 100%"}], "optical_modes_by_where_symmetry_allows_them": {"Raman": "3A1g + 4Eg + 9T2g", "infrared": "12T1u", "neither Raman nor infrared": "A1u + A2g + 5A2u + 6Eu + 6T1g + 8T2u"}}, "structure": {"origin_choice": 2, "cell": {"a": 14.382}, "sites": [["Ca", "8a", 0.125, 0.125, 0.125], ["Cr", "16d", 0.5, 0.5, 0.5], ["Al", "16c", 0, 0, 0], ["Al", "48f", 0.4884, 0.125, 0.125], ["Al", "96g", 0.0584, 0.0584, 0.3262]], "relaxed_in": "r²SCAN", "starting_structure": "a calculated one from the Materials Project"}, "ground_state": {"method": "r²SCAN", "program": "dft", "energy_above_hull_meV_per_atom": 6, "magnetic_order": "ferromagnetic"}, "notes_on_the_results": {"notes": ["In r²SCAN the crystal has no gap, so any laser would be in resonance.", "A separate calculation of its harmonic spectrum, by frozen waves, found no imaginary mode at its own wavevectors."]}, "run_times": {"this_property": ["r²SCAN finite-difference Γ-point phonons with their ground state (46 atoms, 5×5×5 k-mesh, spin-polarised): 17 min on 16 vCPUs (AMD EPYC)."]}}